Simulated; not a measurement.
{"material": "amorphous La₀.₆Hf₀.₄O₁.₄₆N₀.₁₆ on 4H-SiC", "family": "amorphous insulators on GaN and silicon carbide", "design": {"channel": "4H-SiC", "host": "La", "guest": "Hf", "share": 0.4, "nitrogen": 0.1}, "what": "one periodic stack of amorphous La₀.₆Hf₀.₄O₁.₄₆N₀.₁₆ and 4H-SiC(0001), with two interfaces", "formula": "Hf14La21C120H24N7O61Si120", "method": "Quenched from the melt with the learned potential PET-MAD, and partly relaxed in r²SCAN with the channel's inner planes held. The barriers use this stack's line-up, HSE06 edges for the channel, and dielectric-dependent PBE0 edges for the vibrating glass. The channel is two mirrored halves, whose backs are capped with hydrogen and face each other across a gap.", "check_against_measurements": {"summary": "Barriers for holes were compared with 18 photoemission values from three groups, mostly of simple oxides on GaN. A change of insulator within one group's values was 0.63 eV off, against 1.03 eV for predicting no change, but among the metal oxides alone it was hardly better than predicting no change. Barriers for electrons failed the same check (1.6 eV off, no better than no change), and oxynitrides, the interface's own dipole and the other properties are unchecked.", "properties": {"barrier for holes": {"bar": "missed, with an error in a change of 0.63 eV, where 0.5 was allowed and predicting no change gives 1.03", "least_change_taken_as_resolved": "0.65 eV"}}, "failed": {"barrier for electrons": "an error in a change of 1.63 eV, against a bar of 0.50 and 1.60 for predicting no change"}}, "known_limit": "Against 12 measured cases on GaN and SiC, ten of this method's conduction edges were within about 0.8 eV, as often high as low. MgO's was about 3 eV too low, and that of an oxide of Al and Ti 1.5 eV too high. So a change in the barrier for electrons between insulators was no better than predicting none.", "caveats": ["By our own rule, a cell is partly crystallised if its cations' strongest Bragg peak is over half a perfect crystal's. Glassy ones have 0.15 to 0.4 of it, and some lie between.", "The hybrid's gaps of these glasses can miss those of real films by about 2 eV either way. Silica's is 9.9 eV against a measured 8.9 (Afanas'ev and Stesmans, 2000), and MgO's barriers on GaN are 2.3 eV for holes and 0.1 for electrons, against a measured 1.2 and 2.8 (Supardan and colleagues, 2019)."], "quench_ps": 13.8, "partly_crystallised": false, "strongest_bragg_peak_of_the_cations": 0.312, "barriers_ev": {"electrons": 0.691, "holes": 0.751}, "r2scan_gap_at_one_k_point_ev": 0.267, "largest_force_left_ev_angstrom": 0.569, "structure_from_learned_potential": {"lattice_angstrom": [[9.228, 5.328, 0.0], [-9.228, 5.328, 0.0], [0.0, 0.0, 45.886]], "sites_fractional": [["Si", 0.0023, 0.5035, 0.5976], ["Si", 0.1679, 0.8296, 0.5983], ["Si", 0.9997, 0.0035, 0.597], ["Si", 0.1675, 0.3361, 0.5963], ["Si", 0.3362, 0.6699, 0.5963], ["Si", 0.3335, 0.1708, 0.5981], ["Si", 0.4983, 0.5046, 0.5987], ["Si", 0.6689, 0.8395, 0.5986], ["Si", 0.501, 0.0075, 0.5987], ["Si", 0.6681, 0.3418, 0.5965], ["Si", 0.8345, 0.6693, 0.6], ["Si", 0.8327, 0.1696, 0.5934], ["C", 0.1673, 0.6667, 0.5828], ["C", 0.332, 0.0019, 0.5845], ["C", 0.1673, 0.1689, 0.5833], ["C", 0.3338, 0.5021, 0.5828], ["C", 0.5026, 0.8403, 0.5842], ["C", 0.4991, 0.337, 0.5838], ["C", 0.6678, 0.67, 0.585], ["C", 0.8338, 0.0022, 0.5825], ["C", 0.6664, 0.1723, 0.5832], ["C", 0.8366, 0.5052, 0.5838], ["C", 0.0012, 0.835, 0.5848], ["C", 0.0014, 0.3375, 0.5831], ["Si", 0.1665, 0.6666, 0.5423], ["Si", 0.3328, 0.0001, 0.543], ["Si", 0.1671, 0.1668, 0.5424], ["Si", 0.3337, 0.5003, 0.5423], ["Si", 0.5006, 0.8348, 0.5429], ["Si", 0.4995, 0.3341, 0.5427], ["Si", 0.6669, 0.6671, 0.5434], ["Si", 0.8331, 0.0, 0.5419], ["Si", 0.6664, 0.1673, 0.5421], ["Si", 0.8341, 0.5015, 0.5427], ["Si", 0.9999, 0.8332, 0.5432], ["Si", 0.0001, 0.3341, 0.542], ["C", 0.1667, 0.5, 0.5288], ["C", 0.3333, 0.8333, 0.5288], ["C", 0.1667, 1.0, 0.5288], ["C", 0.3333, 0.3333, 0.5288], ["C", 0.5, 0.6667, 0.5288], ["C", 0.5, 0.1667, 0.5288], ["C", 0.6667, 0.5, 0.5288], ["C", 0.8333, 0.8333, 0.5288], ["C", 0.6667, 1.0, 0.5288], ["C", 0.8333, 0.3333, 0.5288], ["C", 0.0, 0.6667, 0.5288], ["C", 0.0, 0.1667, 0.5288], ["Si", 0.1667, 0.5, 0.4875], ["Si", 0.3333, 0.8333, 0.4875], ["Si", 0.1667, 1.0, 0.4875], ["Si", 0.3333, 0.3333, 0.4875], ["Si", 0.5, 0.6667, 0.4875], ["Si", 0.5, 0.1667, 0.4875], ["Si", 0.6667, 0.5, 0.4875], ["Si", 0.8333, 0.8333, 0.4875], ["Si", 0.6667, 1.0, 0.4875], ["Si", 0.8333, 0.3333, 0.4875], ["Si", 0.0, 0.6667, 0.4875], ["Si", 0.0, 0.1667, 0.4875], ["C", 0.1667, 0.6667, 0.4737], ["C", 0.3333, 0.0, 0.4737], ["C", 0.1667, 0.1667, 0.4737], ["C", 0.3333, 0.5, 0.4737], ["C", 0.5, 0.8333, 0.4737], ["C", 0.5, 0.3333, 0.4737], ["C", 0.6667, 0.6667, 0.4737], ["C", 0.8333, 0.0, 0.4737], ["C", 0.6667, 0.1667, 0.4737], ["C", 0.8333, 0.5, 0.4737], ["C", 0.0, 0.8333, 0.4737], ["C", 0.0, 0.3333, 0.4737], ["Si", 0.1667, 0.6667, 0.4326], ["Si", 0.3333, 0.0, 0.4326], ["Si", 0.1667, 0.1667, 0.4326], ["Si", 0.3333, 0.5, 0.4326], ["Si", 0.5, 0.8333, 0.4326], ["Si", 0.5, 0.3333, 0.4326], ["Si", 0.6667, 0.6667, 0.4326], ["Si", 0.8333, 0.0, 0.4326], ["Si", 0.6667, 0.1667, 0.4326], ["Si", 0.8333, 0.5, 0.4326], ["Si", 0.0, 0.8333, 0.4326], ["Si", 0.0, 0.3333, 0.4326], ["C", 1.0, 0.5, 0.419], ["C", 0.1667, 0.8333, 0.419], ["C", 0.0, 0.0, 0.419], ["C", 0.1667, 0.3333, 0.419], ["C", 0.3333, 0.6667, 0.419], ["C", 0.3333, 0.1667, 0.419], ["C", 0.5, 0.5, 0.419], ["C", 0.6667, 0.8333, 0.419], ["C", 0.5, 1.0, 0.419], ["C", 0.6667, 0.3333, 0.419], ["C", 0.8333, 0.6667, 0.419], ["C", 0.8333, 0.1667, 0.419], ["Si", 1.0, 0.5, 0.3777], ["Si", 0.1667, 0.8333, 0.3777], ["Si", 0.0, 0.0, 0.3777], ["Si", 0.1667, 0.3333, 0.3777], ["Si", 0.3333, 0.6667, 0.3777], ["Si", 0.3333, 0.1667, 0.3777], ["Si", 0.5, 0.5, 0.3777], ["Si", 0.6667, 0.8333, 0.3777], ["Si", 0.5, 1.0, 0.3777], ["Si", 0.6667, 0.3333, 0.3777], ["Si", 0.8333, 0.6667, 0.3777], ["Si", 0.8333, 0.1667, 0.3777], ["C", 0.1667, 0.6667, 0.364], ["C", 0.3333, 0.0, 0.364], ["C", 0.1667, 0.1667, 0.364], ["C", 0.3333, 0.5, 0.364], ["C", 0.5, 0.8333, 0.364], ["C", 0.5, 0.3333, 0.364], ["C", 0.6667, 0.6667, 0.364], ["C", 0.8333, 0.0, 0.364], ["C", 0.6667, 0.1667, 0.364], ["C", 0.8333, 0.5, 0.364], ["C", 0.0, 0.8333, 0.364], ["C", 0.0, 0.3333, 0.364], ["H", 0.1667, 0.6667, 0.3407], ["H", 0.3333, 0.0, 0.3407], ["H", 0.1667, 0.1667, 0.3407], ["H", 0.3333, 0.5, 0.3407], ["H", 0.5, 0.8333, 0.3407], ["H", 0.5, 0.3333, 0.3407], ["H", 0.6667, 0.6667, 0.3407], ["H", 0.8333, 0.0, 0.3407], ["H", 0.6667, 0.1667, 0.3407], ["H", 0.8333, 0.5, 0.3407], ["H", 0.0, 0.8333, 0.3407], ["H", 0.0, 0.3333, 0.3407], ["Si", 0.0028, 0.4997, 0.9993], ["Si", 0.1661, 0.8322, 0.9988], ["Si", 0.9969, 0.0055, 0.998], ["Si", 0.1711, 0.3363, 0.9995], ["Si", 0.3336, 0.6677, 0.0035], ["Si", 0.3333, 0.168, 0.9984], ["Si", 0.5039, 0.5033, 0.0001], ["Si", 0.6599, 0.8331, 0.9992], ["Si", 0.4962, 0.9995, 0.9997], ["Si", 0.6705, 0.3399, 0.9988], ["Si", 0.8355, 0.6731, 0.9969], ["Si", 0.8201, 0.1615, 0.9968], ["C", 0.1646, 0.6664, 0.0141], ["C", 0.3304, 0.0005, 0.013], ["C", 0.1673, 0.1684, 0.013], ["C", 0.3358, 0.5012, 0.0143], ["C", 0.4986, 0.8363, 0.0149], ["C", 0.5008, 0.3344, 0.0129], ["C", 0.6684, 0.6697, 0.0131], ["C", 0.8287, 1.0, 0.0126], ["C", 0.6616, 0.1691, 0.0132], ["C", 0.837, 0.5048, 0.0126], ["C", 0.0009, 0.8378, 0.012], ["C", 0.9986, 0.3307, 0.0119], ["Si", 0.1662, 0.6666, 0.0551], ["Si", 0.3327, 0.0004, 0.0544], ["Si", 0.1666, 0.1665, 0.0543], ["Si", 0.3338, 0.5002, 0.0553], ["Si", 0.5, 0.834, 0.0554], ["Si", 0.5002, 0.3331, 0.0544], ["Si", 0.6677, 0.6675, 0.0543], ["Si", 0.8326, 0.0001, 0.054], ["Si", 0.6659, 0.1672, 0.0543], ["Si", 0.8341, 0.501, 0.0541], ["Si", 0.9999, 0.8342, 0.0538], ["Si", 0.9992, 0.3322, 0.0539], ["C", 0.1667, 0.5, 0.0685], ["C", 0.3333, 0.8333, 0.0685], ["C", 0.1667, 1.0, 0.0685], ["C", 0.3333, 0.3333, 0.0685], ["C", 0.5, 0.6667, 0.0685], ["C", 0.5, 0.1667, 0.0685], ["C", 0.6667, 0.5, 0.0685], ["C", 0.8333, 0.8333, 0.0685], ["C", 0.6667, 1.0, 0.0685], ["C", 0.8333, 0.3333, 0.0685], ["C", 0.0, 0.6667, 0.0685], ["C", 0.0, 0.1667, 0.0685], ["Si", 0.1667, 0.5, 0.1097], ["Si", 0.3333, 0.8333, 0.1097], ["Si", 0.1667, 1.0, 0.1097], ["Si", 0.3333, 0.3333, 0.1097], ["Si", 0.5, 0.6667, 0.1097], ["Si", 0.5, 0.1667, 0.1097], ["Si", 0.6667, 0.5, 0.1097], ["Si", 0.8333, 0.8333, 0.1097], ["Si", 0.6667, 1.0, 0.1097], ["Si", 0.8333, 0.3333, 0.1097], ["Si", 0.0, 0.6667, 0.1097], ["Si", 0.0, 0.1667, 0.1097], ["C", 0.1667, 0.6667, 0.1235], ["C", 0.3333, 0.0, 0.1235], ["C", 0.1667, 0.1667, 0.1235], ["C", 0.3333, 0.5, 0.1235], ["C", 0.5, 0.8333, 0.1235], ["C", 0.5, 0.3333, 0.1235], ["C", 0.6667, 0.6667, 0.1235], ["C", 0.8333, 0.0, 0.1235], ["C", 0.6667, 0.1667, 0.1235], ["C", 0.8333, 0.5, 0.1235], ["C", 0.0, 0.8333, 0.1235], ["C", 0.0, 0.3333, 0.1235], ["Si", 0.1667, 0.6667, 0.1646], ["Si", 0.3333, 0.0, 0.1646], ["Si", 0.1667, 0.1667, 0.1646], ["Si", 0.3333, 0.5, 0.1646], ["Si", 0.5, 0.8333, 0.1646], ["Si", 0.5, 0.3333, 0.1646], ["Si", 0.6667, 0.6667, 0.1646], ["Si", 0.8333, 0.0, 0.1646], ["Si", 0.6667, 0.1667, 0.1646], ["Si", 0.8333, 0.5, 0.1646], ["Si", 0.0, 0.8333, 0.1646], ["Si", 0.0, 0.3333, 0.1646], ["C", 1.0, 0.5, 0.1782], ["C", 0.1667, 0.8333, 0.1782], ["C", 0.0, 0.0, 0.1782], ["C", 0.1667, 0.3333, 0.1782], ["C", 0.3333, 0.6667, 0.1782], ["C", 0.3333, 0.1667, 0.1782], ["C", 0.5, 0.5, 0.1782], ["C", 0.6667, 0.8333, 0.1782], ["C", 0.5, 1.0, 0.1782], ["C", 0.6667, 0.3333, 0.1782], ["C", 0.8333, 0.6667, 0.1782], ["C", 0.8333, 0.1667, 0.1782], ["Si", 1.0, 0.5, 0.2195], ["Si", 0.1667, 0.8333, 0.2195], ["Si", 0.0, 0.0, 0.2195], ["Si", 0.1667, 0.3333, 0.2195], ["Si", 0.3333, 0.6667, 0.2195], ["Si", 0.3333, 0.1667, 0.2195], ["Si", 0.5, 0.5, 0.2195], ["Si", 0.6667, 0.8333, 0.2195], ["Si", 0.5, 1.0, 0.2195], ["Si", 0.6667, 0.3333, 0.2195], ["Si", 0.8333, 0.6667, 0.2195], ["Si", 0.8333, 0.1667, 0.2195], ["C", 0.1667, 0.6667, 0.2332], ["C", 0.3333, 0.0, 0.2332], ["C", 0.1667, 0.1667, 0.2332], ["C", 0.3333, 0.5, 0.2332], ["C", 0.5, 0.8333, 0.2332], ["C", 0.5, 0.3333, 0.2332], ["C", 0.6667, 0.6667, 0.2332], ["C", 0.8333, 0.0, 0.2332], ["C", 0.6667, 0.1667, 0.2332], ["C", 0.8333, 0.5, 0.2332], ["C", 0.0, 0.8333, 0.2332], ["C", 0.0, 0.3333, 0.2332], ["H", 0.1667, 0.6667, 0.2566], ["H", 0.3333, 0.0, 0.2566], ["H", 0.1667, 0.1667, 0.2566], ["H", 0.3333, 0.5, 0.2566], ["H", 0.5, 0.8333, 0.2566], ["H", 0.5, 0.3333, 0.2566], ["H", 0.6667, 0.6667, 0.2566], ["H", 0.8333, 0.0, 0.2566], ["H", 0.6667, 0.1667, 0.2566], ["H", 0.8333, 0.5, 0.2566], ["H", 0.0, 0.8333, 0.2566], ["H", 0.0, 0.3333, 0.2566], ["O", 0.7375, 0.554, 0.7664], ["O", 0.625, 0.8177, 0.9644], ["La", 0.5899, 0.1613, 0.9289], ["O", 0.8106, 0.995, 0.6932], ["Hf", 0.4178, 0.6234, 0.8743], ["O", 0.24, 0.6517, 0.884], ["N", 0.7637, 0.5685, 0.6927], ["O", 0.6977, 0.7241, 0.7308], ["O", 0.6856, 0.8574, 0.6334], ["O", 0.6861, 0.36, 0.9626], ["O", 0.6326, 0.2785, 0.7433], ["O", 0.3257, 0.9446, 0.911], ["O", 0.2952, 0.3916, 0.7456], ["O", 0.9945, 0.0118, 0.6323], ["O", 0.471, 0.3455, 0.6827], ["La", 0.1437, 0.972, 0.6647], ["Hf", 0.3149, 0.3661, 0.6633], ["O", 0.1949, 0.3489, 0.964], ["O", 0.3962, 0.5443, 0.916], ["La", 0.7851, 0.4072, 0.798], ["O", 0.4885, 0.971, 0.7454], ["La", 0.8627, 0.7301, 0.857], ["La", 0.7356, 0.1156, 0.7278], ["O", 0.1844, 0.2046, 0.911], ["N", 0.334, 0.4355, 0.8507], ["La", 0.9777, 0.248, 0.9337], ["O", 0.2807, 0.1075, 0.8483], ["O", 0.3362, 0.6692, 0.6311], ["O", 0.3011, 0.0839, 0.7536], ["Hf", 0.6763, 0.9894, 0.87], ["La", 0.1153, 0.1366, 0.7383], ["La", 0.1567, 0.5039, 0.7375], ["La", 0.6974, 0.7349, 0.6738], ["Hf", 0.868, 0.5237, 0.939], ["Hf", 0.255, 0.0977, 0.8058], ["O", 0.2934, 0.7902, 0.6914], ["O", 0.2793, 0.6432, 0.7893], ["O", 0.8724, 0.1184, 0.8874], ["O", 0.1724, 0.8192, 0.9633], ["O", 0.4827, 0.8119, 0.8463], ["O", 0.1846, 0.747, 0.7462], ["O", 0.9835, 0.8082, 0.7806], ["La", 0.5311, 0.8623, 0.7974], ["O", 0.0185, 0.5394, 0.6916], ["O", 0.9297, 0.6423, 0.9004], ["Hf", 0.3029, 0.9266, 0.7235], ["O", 0.768, 0.4775, 0.8452], ["N", 0.7356, 0.2533, 0.6793], ["O", 0.3346, 0.1798, 0.6341], ["La", 0.0934, 0.1654, 0.8643], ["O", 0.5634, 0.8429, 0.9019], ["Hf", 0.5335, 0.1934, 0.6629], ["La", 0.9815, 0.4824, 0.868], ["O", 0.9686, 0.2518, 0.7495], ["O", 0.99, 0.5342, 0.7713], ["O", 0.0158, 0.5053, 0.9627], ["La", 0.3101, 0.8932, 0.8634], ["N", 0.7906, 0.1525, 0.9607], ["O", 0.17, 0.81, 0.6336], ["O", 0.7897, 0.9664, 0.7697], ["O", 0.5756, 0.0992, 0.8704], ["O", 0.5811, 0.6755, 0.7938], ["La", 0.5556, 0.4441, 0.73], ["O", 0.7842, 0.9978, 0.8305], ["N", 0.8384, 0.6773, 0.9595], ["O", 0.1421, 0.1937, 0.6842], ["O", 0.5107, 0.041, 0.6333], ["O", 0.0212, 0.9324, 0.8792], ["O", 0.3736, 0.0651, 0.6892], ["La", 0.1114, 0.9474, 0.9293], ["O", 0.006, 0.5015, 0.6337], ["O", 0.1594, 0.3297, 0.6316], ["N", 0.1079, 0.1676, 0.7992], ["Hf", 0.5027, 0.1411, 0.7721], ["O", 0.5039, 0.5011, 0.9645], ["La", 0.3479, 0.7642, 0.9373], ["Hf", 0.9006, 0.1473, 0.7989], ["O", 0.9437, 0.3253, 0.8224], ["O", 0.6831, 0.141, 0.789], ["Hf", 0.8346, 0.4724, 0.6657], ["Hf", 0.1371, 0.7255, 0.7917], ["La", 0.6597, 0.6956, 0.9299], ["O", 0.0719, 0.6984, 0.8341], ["O", 0.4796, 0.9822, 0.9643], ["Hf", 0.356, 0.3473, 0.9355], ["O", 0.508, 0.3358, 0.9104], ["O", 0.2761, 0.5118, 0.6835], ["O", 0.3368, 0.1753, 0.9622], ["O", 0.8362, 0.6618, 0.6355], ["Hf", 0.7645, 0.7608, 0.7713], ["La", 0.3344, 0.4542, 0.8003], ["La", 0.9143, 0.1605, 0.6594], ["O", 0.8422, 0.3608, 0.9101], ["Hf", 0.2019, 0.6358, 0.6637], ["O", 0.9988, 0.0213, 0.9625], ["La", 0.9377, 0.6653, 0.7302], ["La", 0.5143, 0.3536, 0.8605], ["N", 0.4566, 0.2697, 0.7996], ["O", 0.3207, 0.9369, 0.801], ["O", 0.6688, 0.3553, 0.6319], ["O", 0.4814, 0.5034, 0.6339], ["O", 0.6259, 0.64, 0.8734], ["O", 0.0949, 0.9095, 0.7134]]}, "structure_after_r2scan": {"lattice_angstrom": [[9.228, 5.328, 0.0], [-9.228, 5.328, 0.0], [0.0, 0.0, 45.886]], "sites_fractional": [["Si", 0.0036, 0.5047, 0.5978], ["Si", 0.1675, 0.8282, 0.5973], ["Si", 0.005, 0.0006, 0.5973], ["Si", 0.1679, 0.3334, 0.5973], ["Si", 0.3361, 0.6681, 0.5969], ["Si", 0.335, 0.1688, 0.5985], ["Si", 0.4983, 0.5019, 0.5983], ["Si", 0.6691, 0.8373, 0.6003], ["Si", 0.4984, 0.0023, 0.5988], ["Si", 0.6704, 0.3413, 0.5975], ["Si", 0.8351, 0.6694, 0.5991], ["Si", 0.8333, 0.1685, 0.5885], ["C", 0.1685, 0.665, 0.5827], ["C", 0.3329, 0.0009, 0.5843], ["C", 0.1692, 0.1682, 0.5837], ["C", 0.333, 0.5, 0.5833], ["C", 0.5036, 0.8379, 0.5849], ["C", 0.5014, 0.3354, 0.5843], ["C", 0.6672, 0.6695, 0.5851], ["C", 0.8358, 0.0013, 0.5839], ["C", 0.666, 0.1697, 0.5838], ["C", 0.8371, 0.5038, 0.5841], ["C", 0.0015, 0.8334, 0.5839], ["C", 0.0017, 0.3364, 0.5837], ["Si", 0.1666, 0.6664, 0.5423], ["Si", 0.3327, 0.9997, 0.543], ["Si", 0.168, 0.1668, 0.5426], ["Si", 0.3336, 0.4997, 0.5426], ["Si", 0.5004, 0.8338, 0.5433], ["Si", 0.5, 0.334, 0.5429], ["Si", 0.6662, 0.667, 0.5435], ["Si", 0.8334, 0.9991, 0.5418], ["Si", 0.6656, 0.1669, 0.5417], ["Si", 0.8342, 0.5016, 0.5428], ["Si", 0.0004, 0.8331, 0.5429], ["Si", 0.001, 0.3346, 0.5415], ["C", 0.1667, 0.5, 0.5288], ["C", 0.3333, 0.8333, 0.5288], ["C", 0.1667, 1.0, 0.5288], ["C", 0.3333, 0.3333, 0.5288], ["C", 0.5, 0.6667, 0.5288], ["C", 0.5, 0.1667, 0.5288], ["C", 0.6667, 0.5, 0.5288], ["C", 0.8333, 0.8333, 0.5288], ["C", 0.6667, 1.0, 0.5288], ["C", 0.8333, 0.3333, 0.5288], ["C", 0.0, 0.6667, 0.5288], ["C", 0.0, 0.1667, 0.5288], ["Si", 0.1667, 0.5, 0.4875], ["Si", 0.3333, 0.8333, 0.4875], ["Si", 0.1667, 1.0, 0.4875], ["Si", 0.3333, 0.3333, 0.4875], ["Si", 0.5, 0.6667, 0.4875], ["Si", 0.5, 0.1667, 0.4875], ["Si", 0.6667, 0.5, 0.4875], ["Si", 0.8333, 0.8333, 0.4875], ["Si", 0.6667, 1.0, 0.4875], ["Si", 0.8333, 0.3333, 0.4875], ["Si", 0.0, 0.6667, 0.4875], ["Si", 0.0, 0.1667, 0.4875], ["C", 0.1667, 0.6667, 0.4737], ["C", 0.3333, 0.0, 0.4737], ["C", 0.1667, 0.1667, 0.4737], ["C", 0.3333, 0.5, 0.4737], ["C", 0.5, 0.8333, 0.4737], ["C", 0.5, 0.3333, 0.4737], ["C", 0.6667, 0.6667, 0.4737], ["C", 0.8333, 0.0, 0.4737], ["C", 0.6667, 0.1667, 0.4737], ["C", 0.8333, 0.5, 0.4737], ["C", 0.0, 0.8333, 0.4737], ["C", 0.0, 0.3333, 0.4737], ["Si", 0.1667, 0.6667, 0.4326], ["Si", 0.3333, 0.0, 0.4326], ["Si", 0.1667, 0.1667, 0.4326], ["Si", 0.3333, 0.5, 0.4326], ["Si", 0.5, 0.8333, 0.4326], ["Si", 0.5, 0.3333, 0.4326], ["Si", 0.6667, 0.6667, 0.4326], ["Si", 0.8333, 0.0, 0.4326], ["Si", 0.6667, 0.1667, 0.4326], ["Si", 0.8333, 0.5, 0.4326], ["Si", 0.0, 0.8333, 0.4326], ["Si", 0.0, 0.3333, 0.4326], ["C", 1.0, 0.5, 0.419], ["C", 0.1667, 0.8333, 0.419], ["C", 0.0, 0.0, 0.419], ["C", 0.1667, 0.3333, 0.419], ["C", 0.3333, 0.6667, 0.419], ["C", 0.3333, 0.1667, 0.419], ["C", 0.5, 0.5, 0.419], ["C", 0.6667, 0.8333, 0.419], ["C", 0.5, 1.0, 0.419], ["C", 0.6667, 0.3333, 0.419], ["C", 0.8333, 0.6667, 0.419], ["C", 0.8333, 0.1667, 0.419], ["Si", 1.0, 0.5, 0.3777], ["Si", 0.1667, 0.8333, 0.3777], ["Si", 0.0, 0.0, 0.3777], ["Si", 0.1667, 0.3333, 0.3777], ["Si", 0.3333, 0.6667, 0.3777], ["Si", 0.3333, 0.1667, 0.3777], ["Si", 0.5, 0.5, 0.3777], ["Si", 0.6667, 0.8333, 0.3777], ["Si", 0.5, 1.0, 0.3777], ["Si", 0.6667, 0.3333, 0.3777], ["Si", 0.8333, 0.6667, 0.3777], ["Si", 0.8333, 0.1667, 0.3777], ["C", 0.1667, 0.6667, 0.364], ["C", 0.3333, 0.0, 0.364], ["C", 0.1667, 0.1667, 0.364], ["C", 0.3333, 0.5, 0.364], ["C", 0.5, 0.8333, 0.364], ["C", 0.5, 0.3333, 0.364], ["C", 0.6667, 0.6667, 0.364], ["C", 0.8333, 0.0, 0.364], ["C", 0.6667, 0.1667, 0.364], ["C", 0.8333, 0.5, 0.364], ["C", 0.0, 0.8333, 0.364], ["C", 0.0, 0.3333, 0.364], ["H", 0.1667, 0.6667, 0.3407], ["H", 0.3333, 0.0, 0.3407], ["H", 0.1667, 0.1667, 0.3407], ["H", 0.3333, 0.5, 0.3407], ["H", 0.5, 0.8333, 0.3407], ["H", 0.5, 0.3333, 0.3407], ["H", 0.6667, 0.6667, 0.3407], ["H", 0.8333, 0.0, 0.3407], ["H", 0.6667, 0.1667, 0.3407], ["H", 0.8333, 0.5, 0.3407], ["H", 0.0, 0.8333, 0.3407], ["H", 0.0, 0.3333, 0.3407], ["Si", 0.0022, 0.4964, 0.9996], ["Si", 0.1681, 0.8328, 0.999], ["Si", 0.9976, 0.0027, 0.9984], ["Si", 0.1703, 0.3335, 0.9992], ["Si", 0.3348, 0.6661, 0.0096], ["Si", 0.3336, 0.167, 0.9988], ["Si", 0.5066, 0.5008, 0.9996], ["Si", 0.6593, 0.8287, 0.9997], ["Si", 0.4961, 0.9995, 0.0002], ["Si", 0.6707, 0.3373, 0.9991], ["Si", 0.8363, 0.6711, 0.9968], ["Si", 0.8215, 0.1587, 0.9974], ["C", 0.166, 0.6647, 0.0139], ["C", 0.3311, 0.9999, 0.0134], ["C", 0.1673, 0.1672, 0.0131], ["C", 0.3368, 0.4995, 0.0138], ["C", 0.4989, 0.8353, 0.0153], ["C", 0.5015, 0.3329, 0.0132], ["C", 0.6689, 0.6672, 0.0133], ["C", 0.8284, 0.9963, 0.0128], ["C", 0.6627, 0.167, 0.0134], ["C", 0.8377, 0.5031, 0.0127], ["C", 0.002, 0.8358, 0.0122], ["C", 0.9993, 0.329, 0.0121], ["Si", 0.1657, 0.6664, 0.0558], ["Si", 0.3326, 0.0009, 0.0544], ["Si", 0.1662, 0.1661, 0.0542], ["Si", 0.334, 0.499, 0.0557], ["Si", 0.5007, 0.8346, 0.0562], ["Si", 0.5007, 0.3329, 0.0543], ["Si", 0.6683, 0.6668, 0.0542], ["Si", 0.8327, 0.9991, 0.0539], ["Si", 0.6658, 0.1672, 0.0543], ["Si", 0.8337, 0.5003, 0.0541], ["Si", 0.0001, 0.8342, 0.0537], ["Si", 0.9988, 0.3312, 0.0538], ["C", 0.1667, 0.5, 0.0685], ["C", 0.3333, 0.8333, 0.0685], ["C", 0.1667, 1.0, 0.0685], ["C", 0.3333, 0.3333, 0.0685], ["C", 0.5, 0.6667, 0.0685], ["C", 0.5, 0.1667, 0.0685], ["C", 0.6667, 0.5, 0.0685], ["C", 0.8333, 0.8333, 0.0685], ["C", 0.6667, 1.0, 0.0685], ["C", 0.8333, 0.3333, 0.0685], ["C", 0.0, 0.6667, 0.0685], ["C", 0.0, 0.1667, 0.0685], ["Si", 0.1667, 0.5, 0.1097], ["Si", 0.3333, 0.8333, 0.1097], ["Si", 0.1667, 1.0, 0.1097], ["Si", 0.3333, 0.3333, 0.1097], ["Si", 0.5, 0.6667, 0.1097], ["Si", 0.5, 0.1667, 0.1097], ["Si", 0.6667, 0.5, 0.1097], ["Si", 0.8333, 0.8333, 0.1097], ["Si", 0.6667, 1.0, 0.1097], ["Si", 0.8333, 0.3333, 0.1097], ["Si", 0.0, 0.6667, 0.1097], ["Si", 0.0, 0.1667, 0.1097], ["C", 0.1667, 0.6667, 0.1235], ["C", 0.3333, 0.0, 0.1235], ["C", 0.1667, 0.1667, 0.1235], ["C", 0.3333, 0.5, 0.1235], ["C", 0.5, 0.8333, 0.1235], ["C", 0.5, 0.3333, 0.1235], ["C", 0.6667, 0.6667, 0.1235], ["C", 0.8333, 0.0, 0.1235], ["C", 0.6667, 0.1667, 0.1235], ["C", 0.8333, 0.5, 0.1235], ["C", 0.0, 0.8333, 0.1235], ["C", 0.0, 0.3333, 0.1235], ["Si", 0.1667, 0.6667, 0.1646], ["Si", 0.3333, 0.0, 0.1646], ["Si", 0.1667, 0.1667, 0.1646], ["Si", 0.3333, 0.5, 0.1646], ["Si", 0.5, 0.8333, 0.1646], ["Si", 0.5, 0.3333, 0.1646], ["Si", 0.6667, 0.6667, 0.1646], ["Si", 0.8333, 0.0, 0.1646], ["Si", 0.6667, 0.1667, 0.1646], ["Si", 0.8333, 0.5, 0.1646], ["Si", 0.0, 0.8333, 0.1646], ["Si", 0.0, 0.3333, 0.1646], ["C", 1.0, 0.5, 0.1782], ["C", 0.1667, 0.8333, 0.1782], ["C", 0.0, 0.0, 0.1782], ["C", 0.1667, 0.3333, 0.1782], ["C", 0.3333, 0.6667, 0.1782], ["C", 0.3333, 0.1667, 0.1782], ["C", 0.5, 0.5, 0.1782], ["C", 0.6667, 0.8333, 0.1782], ["C", 0.5, 1.0, 0.1782], ["C", 0.6667, 0.3333, 0.1782], ["C", 0.8333, 0.6667, 0.1782], ["C", 0.8333, 0.1667, 0.1782], ["Si", 1.0, 0.5, 0.2195], ["Si", 0.1667, 0.8333, 0.2195], ["Si", 0.0, 0.0, 0.2195], ["Si", 0.1667, 0.3333, 0.2195], ["Si", 0.3333, 0.6667, 0.2195], ["Si", 0.3333, 0.1667, 0.2195], ["Si", 0.5, 0.5, 0.2195], ["Si", 0.6667, 0.8333, 0.2195], ["Si", 0.5, 1.0, 0.2195], ["Si", 0.6667, 0.3333, 0.2195], ["Si", 0.8333, 0.6667, 0.2195], ["Si", 0.8333, 0.1667, 0.2195], ["C", 0.1667, 0.6667, 0.2332], ["C", 0.3333, 0.0, 0.2332], ["C", 0.1667, 0.1667, 0.2332], ["C", 0.3333, 0.5, 0.2332], ["C", 0.5, 0.8333, 0.2332], ["C", 0.5, 0.3333, 0.2332], ["C", 0.6667, 0.6667, 0.2332], ["C", 0.8333, 0.0, 0.2332], ["C", 0.6667, 0.1667, 0.2332], ["C", 0.8333, 0.5, 0.2332], ["C", 0.0, 0.8333, 0.2332], ["C", 0.0, 0.3333, 0.2332], ["H", 0.1667, 0.6667, 0.2566], ["H", 0.3333, 0.0, 0.2566], ["H", 0.1667, 0.1667, 0.2566], ["H", 0.3333, 0.5, 0.2566], ["H", 0.5, 0.8333, 0.2566], ["H", 0.5, 0.3333, 0.2566], ["H", 0.6667, 0.6667, 0.2566], ["H", 0.8333, 0.0, 0.2566], ["H", 0.6667, 0.1667, 0.2566], ["H", 0.8333, 0.5, 0.2566], ["H", 0.0, 0.8333, 0.2566], ["H", 0.0, 0.3333, 0.2566], ["O", 0.7686, 0.5551, 0.7661], ["O", 0.6106, 0.8045, 0.9657], ["La", 0.5986, 0.1525, 0.9292], ["O", 0.8606, 0.0275, 0.7028], ["Hf", 0.4219, 0.595, 0.8732], ["O", 0.2495, 0.6323, 0.884], ["N", 0.781, 0.5397, 0.6923], ["O", 0.6961, 0.6966, 0.7294], ["O", 0.6933, 0.8586, 0.6354], ["O", 0.688, 0.3546, 0.9632], ["O", 0.6235, 0.2634, 0.7497], ["O", 0.3192, 0.9241, 0.9096], ["O", 0.3007, 0.3627, 0.7456], ["O", 0.0039, 0.0018, 0.6326], ["O", 0.483, 0.3544, 0.6824], ["La", 0.1487, 0.9512, 0.6658], ["Hf", 0.3099, 0.3506, 0.6638], ["O", 0.1963, 0.3489, 0.9638], ["O", 0.4111, 0.5446, 0.9161], ["La", 0.7902, 0.3934, 0.798], ["O", 0.4885, 0.9571, 0.7456], ["La", 0.8648, 0.7179, 0.8587], ["La", 0.7335, 0.1145, 0.7318], ["O", 0.1842, 0.1952, 0.9115], ["N", 0.3402, 0.403, 0.8526], ["La", 0.9802, 0.2349, 0.9339], ["O", 0.2138, 0.0228, 0.8461], ["O", 0.3372, 0.667, 0.6319], ["O", 0.2865, 0.0515, 0.7575], ["Hf", 0.687, 0.9976, 0.8694], ["La", 0.0924, 0.1084, 0.7355], ["La", 0.17, 0.48, 0.7388], ["La", 0.6739, 0.6581, 0.6691], ["Hf", 0.8715, 0.5201, 0.9392], ["Hf", 0.1912, 0.0217, 0.8027], ["O", 0.2409, 0.7758, 0.6894], ["O", 0.2936, 0.6099, 0.7901], ["O", 0.8851, 0.1603, 0.8826], ["O", 0.176, 0.8151, 0.9639], ["O", 0.4971, 0.7986, 0.8484], ["O", 0.2003, 0.7299, 0.7472], ["O", 0.0075, 0.8384, 0.7859], ["La", 0.5482, 0.8433, 0.7988], ["O", 0.0223, 0.4867, 0.6934], ["O", 0.9452, 0.6384, 0.9012], ["Hf", 0.3036, 0.9172, 0.7256], ["O", 0.7663, 0.456, 0.8466], ["N", 0.725, 0.219, 0.6803], ["O", 0.3375, 0.1758, 0.6349], ["La", 0.0892, 0.1473, 0.8637], ["O", 0.5933, 0.8859, 0.9059], ["Hf", 0.5299, 0.1823, 0.663], ["La", 0.9719, 0.4495, 0.8685], ["O", 0.9698, 0.2398, 0.7547], ["O", 0.0017, 0.5178, 0.7712], ["O", 0.0183, 0.504, 0.9633], ["La", 0.3088, 0.861, 0.8613], ["N", 0.795, 0.1482, 0.9614], ["O", 0.1667, 0.8062, 0.6321], ["O", 0.7917, 0.9516, 0.77], ["O", 0.5726, 0.096, 0.8673], ["O", 0.6046, 0.661, 0.794], ["La", 0.5597, 0.4267, 0.7321], ["O", 0.791, 0.9872, 0.8312], ["N", 0.8402, 0.675, 0.9595], ["O", 0.1502, 0.1806, 0.6847], ["O", 0.5065, 0.0307, 0.6336], ["O", 0.9508, 0.9125, 0.8885], ["O", 0.381, 0.0628, 0.6919], ["La", 0.1081, 0.9374, 0.9292], ["O", 0.0103, 0.4997, 0.634], ["O", 0.1558, 0.3264, 0.6327], ["N", 0.1076, 0.1546, 0.8025], ["Hf", 0.4871, 0.1141, 0.7786], ["O", 0.5065, 0.495, 0.9643], ["La", 0.3542, 0.7637, 0.9353], ["Hf", 0.9047, 0.1383, 0.799], ["O", 0.9431, 0.3126, 0.8227], ["O", 0.6786, 0.1205, 0.7913], ["Hf", 0.8437, 0.4311, 0.6677], ["Hf", 0.1624, 0.6893, 0.7929], ["La", 0.6755, 0.7127, 0.929], ["O", 0.0808, 0.6681, 0.8336], ["O", 0.4794, 0.9785, 0.9651], ["Hf", 0.363, 0.3413, 0.9347], ["O", 0.5035, 0.3119, 0.9104], ["O", 0.2953, 0.512, 0.6843], ["O", 0.3364, 0.1727, 0.9629], ["O", 0.8346, 0.6656, 0.6344], ["Hf", 0.7769, 0.7514, 0.7695], ["La", 0.3419, 0.4044, 0.8013], ["La", 0.8912, 0.1082, 0.6603], ["O", 0.836, 0.3519, 0.9122], ["Hf", 0.1985, 0.6146, 0.6643], ["O", 0.9988, 0.0158, 0.9629], ["La", 0.9545, 0.6447, 0.729], ["La", 0.5147, 0.3067, 0.8597], ["N", 0.4478, 0.2404, 0.8047], ["O", 0.3326, 0.9062, 0.8022], ["O", 0.6768, 0.3475, 0.6331], ["O", 0.4838, 0.4978, 0.6337], ["O", 0.6359, 0.6402, 0.8759], ["O", 0.0893, 0.8955, 0.7155]]}, "definitions": "The barrier for holes is the channel's valence edge less the insulator's, and that for electrons is the insulator's conduction edge less the channel's. By our own rule, the glass's valence edge passes over one filled level for every 20 anions, which in oxides usually puts it 0.2 to 0.7 eV under the highest, and with nitrogen can put it further. Its conduction edge passes over up to as many empty levels that are spread over fewer than ten atoms.", "run_times": ["r²SCAN and HSE06 on the channel's crystal (8 atoms): 8 s on 16 vCPUs (Intel Xeon).", "melt, quench and vibrations of the glass with PET-MAD, 6 runs (97 atoms): 1,845 to 2,354 s each on 4 vCPUs (AMD EPYC).", "r²SCAN relaxation of the glass in the DFT code, 6 runs (97 atoms): 405 to 953 s each on 16 vCPUs (AMD EPYC, Intel Xeon).", "levels of the glass in the DFT code, once with HSE06 and twice with dielectric-dependent PBE0, 6 runs (97 atoms): 450 to 757 s each on 16 vCPUs (AMD EPYC, Intel Xeon).", "melt and quench of the insulator on the channel with PET-MAD, 10 runs (271 atoms): 576 to 1,571 s each on 16 vCPUs (AMD EPYC, Intel Xeon).", "r²SCAN relaxation of the stack in the DFT code, 10 runs (367 atoms): 285 to 672 s each on 16 vCPUs (AMD EPYC, Intel Xeon)."]}